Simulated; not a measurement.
{"material": "amorphous Al₀.₈Y₀.₂O₁.₂₉N₀.₁₄ on 4H-SiC", "family": "amorphous insulators on GaN and silicon carbide", "design": {"channel": "4H-SiC", "host": "Al", "guest": "Y", "share": 0.2, "nitrogen": 0.1}, "what": "one periodic stack of amorphous Al₀.₈Y₀.₂O₁.₂₉N₀.₁₄ and 4H-SiC(0001), with two interfaces", "formula": "Al36Y9C120H24N7O69Si120", "method": "Quenched from the melt with the learned potential PET-MAD, and partly relaxed in r²SCAN with the channel's inner planes held. The barriers use this stack's line-up, HSE06 edges for the channel, and dielectric-dependent PBE0 edges for the vibrating glass. The channel is two mirrored halves, whose backs are capped with hydrogen and face each other across a gap.", "check_against_measurements": {"summary": "Barriers for holes were compared with 18 photoemission values from three groups, mostly of simple oxides on GaN. A change of insulator within one group's values was 0.63 eV off, against 1.03 eV for predicting no change, but among the metal oxides alone it was hardly better than predicting no change. Barriers for electrons failed the same check (1.6 eV off, no better than no change), and oxynitrides, the interface's own dipole and the other properties are unchecked.", "properties": {"barrier for holes": {"bar": "missed, with an error in a change of 0.63 eV, where 0.5 was allowed and predicting no change gives 1.03", "least_change_taken_as_resolved": "0.65 eV"}}, "failed": {"barrier for electrons": "an error in a change of 1.63 eV, against a bar of 0.50 and 1.60 for predicting no change"}}, "known_limit": "Against 12 measured cases on GaN and SiC, ten of this method's conduction edges were within about 0.8 eV, as often high as low. MgO's was about 3 eV too low, and that of an oxide of Al and Ti 1.5 eV too high. So a change in the barrier for electrons between insulators was no better than predicting none.", "caveats": ["By our own rule, a cell is partly crystallised if its cations' strongest Bragg peak is over half a perfect crystal's. Glassy ones have 0.15 to 0.4 of it, and some lie between.", "The hybrid's gaps of these glasses can miss those of real films by about 2 eV either way. Silica's is 9.9 eV against a measured 8.9 (Afanas'ev and Stesmans, 2000), and MgO's barriers on GaN are 2.3 eV for holes and 0.1 for electrons, against a measured 1.2 and 2.8 (Supardan and colleagues, 2019)."], "against_photoemission": "This very pair wasn't compared. In the check's Al₂O₃ on 4H-SiC, the insulator's conduction edge over the channel's valence edge is 0.82 eV below one group's measured value, and the barrier for holes is 0.71 eV above one group's measured value. Nitrogen moves the valence edge, and this design may miss by another amount.", "quench_ps": 13.8, "partly_crystallised": false, "strongest_bragg_peak_of_the_cations": 0.18, "barriers_ev": {"electrons": 0.9, "holes": 2.057}, "r2scan_gap_at_one_k_point_ev": 2.951, "largest_force_left_ev_angstrom": 0.051, "structure_from_learned_potential": {"lattice_angstrom": [[9.228, 5.328, 0.0], [-9.228, 5.328, 0.0], [0.0, 0.0, 45.333]], "sites_fractional": [["Si", 0.0026, 0.5004, 0.6042], ["Si", 0.1724, 0.8328, 0.6032], ["Si", 0.0084, 0.0007, 0.6051], ["Si", 0.1601, 0.3277, 0.6074], ["Si", 0.3359, 0.6702, 0.6058], ["Si", 0.3338, 0.1665, 0.6026], ["Si", 0.5002, 0.4977, 0.6046], ["Si", 0.6679, 0.8362, 0.6062], ["Si", 0.5082, 0.003, 0.6035], ["Si", 0.6731, 0.3377, 0.6046], ["Si", 0.8394, 0.6696, 0.604], ["Si", 0.8369, 0.1674, 0.605], ["C", 0.1703, 0.6666, 0.5906], ["C", 0.3384, 0.0013, 0.5903], ["C", 0.1687, 0.1683, 0.5904], ["C", 0.3318, 0.499, 0.5932], ["C", 0.5024, 0.8336, 0.5904], ["C", 0.502, 0.3333, 0.5905], ["C", 0.6682, 0.6678, 0.5924], ["C", 0.8377, 0.9994, 0.5919], ["C", 0.6717, 0.1693, 0.5907], ["C", 0.8372, 0.503, 0.5898], ["C", 0.0053, 0.8344, 0.5904], ["C", 0.0006, 0.333, 0.5908], ["Si", 0.1673, 0.6665, 0.5489], ["Si", 0.3343, 0.0002, 0.5486], ["Si", 0.1666, 0.1673, 0.549], ["Si", 0.3324, 0.4995, 0.55], ["Si", 0.5003, 0.8331, 0.549], ["Si", 0.5003, 0.3335, 0.5488], ["Si", 0.6667, 0.667, 0.5495], ["Si", 0.8341, 0.9998, 0.5496], ["Si", 0.6678, 0.1672, 0.549], ["Si", 0.8339, 0.5004, 0.5488], ["Si", 0.0008, 0.8335, 0.5488], ["Si", 1.0, 0.3329, 0.5493], ["C", 0.1667, 0.5, 0.5352], ["C", 0.3333, 0.8333, 0.5352], ["C", 0.1667, 1.0, 0.5352], ["C", 0.3333, 0.3333, 0.5352], ["C", 0.5, 0.6667, 0.5352], ["C", 0.5, 0.1667, 0.5352], ["C", 0.6667, 0.5, 0.5352], ["C", 0.8333, 0.8333, 0.5352], ["C", 0.6667, 1.0, 0.5352], ["C", 0.8333, 0.3333, 0.5352], ["C", 0.0, 0.6667, 0.5352], ["C", 0.0, 0.1667, 0.5352], ["Si", 0.1667, 0.5, 0.4934], ["Si", 0.3333, 0.8333, 0.4934], ["Si", 0.1667, 1.0, 0.4934], ["Si", 0.3333, 0.3333, 0.4934], ["Si", 0.5, 0.6667, 0.4934], ["Si", 0.5, 0.1667, 0.4934], ["Si", 0.6667, 0.5, 0.4934], ["Si", 0.8333, 0.8333, 0.4934], ["Si", 0.6667, 1.0, 0.4934], ["Si", 0.8333, 0.3333, 0.4934], ["Si", 0.0, 0.6667, 0.4934], ["Si", 0.0, 0.1667, 0.4934], ["C", 0.1667, 0.6667, 0.4795], ["C", 0.3333, 0.0, 0.4795], ["C", 0.1667, 0.1667, 0.4795], ["C", 0.3333, 0.5, 0.4795], ["C", 0.5, 0.8333, 0.4795], ["C", 0.5, 0.3333, 0.4795], ["C", 0.6667, 0.6667, 0.4795], ["C", 0.8333, 0.0, 0.4795], ["C", 0.6667, 0.1667, 0.4795], ["C", 0.8333, 0.5, 0.4795], ["C", 0.0, 0.8333, 0.4795], ["C", 0.0, 0.3333, 0.4795], ["Si", 0.1667, 0.6667, 0.4379], ["Si", 0.3333, 0.0, 0.4379], ["Si", 0.1667, 0.1667, 0.4379], ["Si", 0.3333, 0.5, 0.4379], ["Si", 0.5, 0.8333, 0.4379], ["Si", 0.5, 0.3333, 0.4379], ["Si", 0.6667, 0.6667, 0.4379], ["Si", 0.8333, 0.0, 0.4379], ["Si", 0.6667, 0.1667, 0.4379], ["Si", 0.8333, 0.5, 0.4379], ["Si", 0.0, 0.8333, 0.4379], ["Si", 0.0, 0.3333, 0.4379], ["C", 1.0, 0.5, 0.4241], ["C", 0.1667, 0.8333, 0.4241], ["C", 0.0, 0.0, 0.4241], ["C", 0.1667, 0.3333, 0.4241], ["C", 0.3333, 0.6667, 0.4241], ["C", 0.3333, 0.1667, 0.4241], ["C", 0.5, 0.5, 0.4241], ["C", 0.6667, 0.8333, 0.4241], ["C", 0.5, 1.0, 0.4241], ["C", 0.6667, 0.3333, 0.4241], ["C", 0.8333, 0.6667, 0.4241], ["C", 0.8333, 0.1667, 0.4241], ["Si", 1.0, 0.5, 0.3823], ["Si", 0.1667, 0.8333, 0.3823], ["Si", 0.0, 0.0, 0.3823], ["Si", 0.1667, 0.3333, 0.3823], ["Si", 0.3333, 0.6667, 0.3823], ["Si", 0.3333, 0.1667, 0.3823], ["Si", 0.5, 0.5, 0.3823], ["Si", 0.6667, 0.8333, 0.3823], ["Si", 0.5, 1.0, 0.3823], ["Si", 0.6667, 0.3333, 0.3823], ["Si", 0.8333, 0.6667, 0.3823], ["Si", 0.8333, 0.1667, 0.3823], ["C", 0.1667, 0.6667, 0.3684], ["C", 0.3333, 0.0, 0.3684], ["C", 0.1667, 0.1667, 0.3684], ["C", 0.3333, 0.5, 0.3684], ["C", 0.5, 0.8333, 0.3684], ["C", 0.5, 0.3333, 0.3684], ["C", 0.6667, 0.6667, 0.3684], ["C", 0.8333, 0.0, 0.3684], ["C", 0.6667, 0.1667, 0.3684], ["C", 0.8333, 0.5, 0.3684], ["C", 0.0, 0.8333, 0.3684], ["C", 0.0, 0.3333, 0.3684], ["H", 0.1667, 0.6667, 0.3448], ["H", 0.3333, 0.0, 0.3448], ["H", 0.1667, 0.1667, 0.3448], ["H", 0.3333, 0.5, 0.3448], ["H", 0.5, 0.8333, 0.3448], ["H", 0.5, 0.3333, 0.3448], ["H", 0.6667, 0.6667, 0.3448], ["H", 0.8333, 0.0, 0.3448], ["H", 0.6667, 0.1667, 0.3448], ["H", 0.8333, 0.5, 0.3448], ["H", 0.0, 0.8333, 0.3448], ["H", 0.0, 0.3333, 0.3448], ["Si", 0.9995, 0.5007, 0.9992], ["Si", 0.1628, 0.8322, 0.0008], ["Si", 0.9982, 0.0046, 0.0007], ["Si", 0.1678, 0.3333, 0.0006], ["Si", 0.328, 0.6645, 0.0006], ["Si", 0.3319, 0.1686, 0.0002], ["Si", 0.5005, 0.5032, 0.9995], ["Si", 0.6642, 0.8363, 0.0001], ["Si", 0.4933, 0.9972, 0.0004], ["Si", 0.661, 0.3336, 0.0002], ["Si", 0.8291, 0.6699, 0.9999], ["Si", 0.8273, 0.1672, 0.999], ["C", 0.1634, 0.6672, 0.0145], ["C", 0.3289, 0.9996, 0.0136], ["C", 0.1653, 0.1676, 0.0143], ["C", 0.332, 0.5003, 0.014], ["C", 0.4956, 0.8323, 0.0136], ["C", 0.4971, 0.3353, 0.0143], ["C", 0.6653, 0.6691, 0.0141], ["C", 0.8312, 0.0031, 0.0135], ["C", 0.6615, 0.1656, 0.0141], ["C", 0.8318, 0.5026, 0.0122], ["C", 0.9969, 0.8348, 0.0136], ["C", 0.9983, 0.3324, 0.0129], ["Si", 0.166, 0.6667, 0.0558], ["Si", 0.3329, 0.0001, 0.0556], ["Si", 0.1665, 0.1672, 0.0558], ["Si", 0.3332, 0.4999, 0.0556], ["Si", 0.4993, 0.8331, 0.0555], ["Si", 0.4995, 0.3337, 0.0556], ["Si", 0.6664, 0.6667, 0.0556], ["Si", 0.833, 0.0008, 0.0554], ["Si", 0.6658, 0.1662, 0.0555], ["Si", 0.8332, 0.5007, 0.055], ["Si", 0.9992, 0.8333, 0.0556], ["Si", 0.9997, 0.333, 0.0552], ["C", 0.1667, 0.5, 0.0693], ["C", 0.3333, 0.8333, 0.0693], ["C", 0.1667, 1.0, 0.0693], ["C", 0.3333, 0.3333, 0.0693], ["C", 0.5, 0.6667, 0.0693], ["C", 0.5, 0.1667, 0.0693], ["C", 0.6667, 0.5, 0.0693], ["C", 0.8333, 0.8333, 0.0693], ["C", 0.6667, 1.0, 0.0693], ["C", 0.8333, 0.3333, 0.0693], ["C", 0.0, 0.6667, 0.0693], ["C", 0.0, 0.1667, 0.0693], ["Si", 0.1667, 0.5, 0.1111], ["Si", 0.3333, 0.8333, 0.1111], ["Si", 0.1667, 1.0, 0.1111], ["Si", 0.3333, 0.3333, 0.1111], ["Si", 0.5, 0.6667, 0.1111], ["Si", 0.5, 0.1667, 0.1111], ["Si", 0.6667, 0.5, 0.1111], ["Si", 0.8333, 0.8333, 0.1111], ["Si", 0.6667, 1.0, 0.1111], ["Si", 0.8333, 0.3333, 0.1111], ["Si", 0.0, 0.6667, 0.1111], ["Si", 0.0, 0.1667, 0.1111], ["C", 0.1667, 0.6667, 0.125], ["C", 0.3333, 0.0, 0.125], ["C", 0.1667, 0.1667, 0.125], ["C", 0.3333, 0.5, 0.125], ["C", 0.5, 0.8333, 0.125], ["C", 0.5, 0.3333, 0.125], ["C", 0.6667, 0.6667, 0.125], ["C", 0.8333, 0.0, 0.125], ["C", 0.6667, 0.1667, 0.125], ["C", 0.8333, 0.5, 0.125], ["C", 0.0, 0.8333, 0.125], ["C", 0.0, 0.3333, 0.125], ["Si", 0.1667, 0.6667, 0.1666], ["Si", 0.3333, 0.0, 0.1666], ["Si", 0.1667, 0.1667, 0.1666], ["Si", 0.3333, 0.5, 0.1666], ["Si", 0.5, 0.8333, 0.1666], ["Si", 0.5, 0.3333, 0.1666], ["Si", 0.6667, 0.6667, 0.1666], ["Si", 0.8333, 0.0, 0.1666], ["Si", 0.6667, 0.1667, 0.1666], ["Si", 0.8333, 0.5, 0.1666], ["Si", 0.0, 0.8333, 0.1666], ["Si", 0.0, 0.3333, 0.1666], ["C", 1.0, 0.5, 0.1804], ["C", 0.1667, 0.8333, 0.1804], ["C", 0.0, 0.0, 0.1804], ["C", 0.1667, 0.3333, 0.1804], ["C", 0.3333, 0.6667, 0.1804], ["C", 0.3333, 0.1667, 0.1804], ["C", 0.5, 0.5, 0.1804], ["C", 0.6667, 0.8333, 0.1804], ["C", 0.5, 1.0, 0.1804], ["C", 0.6667, 0.3333, 0.1804], ["C", 0.8333, 0.6667, 0.1804], ["C", 0.8333, 0.1667, 0.1804], ["Si", 1.0, 0.5, 0.2222], ["Si", 0.1667, 0.8333, 0.2222], ["Si", 0.0, 0.0, 0.2222], ["Si", 0.1667, 0.3333, 0.2222], ["Si", 0.3333, 0.6667, 0.2222], ["Si", 0.3333, 0.1667, 0.2222], ["Si", 0.5, 0.5, 0.2222], ["Si", 0.6667, 0.8333, 0.2222], ["Si", 0.5, 1.0, 0.2222], ["Si", 0.6667, 0.3333, 0.2222], ["Si", 0.8333, 0.6667, 0.2222], ["Si", 0.8333, 0.1667, 0.2222], ["C", 0.1667, 0.6667, 0.2361], ["C", 0.3333, 0.0, 0.2361], ["C", 0.1667, 0.1667, 0.2361], ["C", 0.3333, 0.5, 0.2361], ["C", 0.5, 0.8333, 0.2361], ["C", 0.5, 0.3333, 0.2361], ["C", 0.6667, 0.6667, 0.2361], ["C", 0.8333, 0.0, 0.2361], ["C", 0.6667, 0.1667, 0.2361], ["C", 0.8333, 0.5, 0.2361], ["C", 0.0, 0.8333, 0.2361], ["C", 0.0, 0.3333, 0.2361], ["H", 0.1667, 0.6667, 0.2597], ["H", 0.3333, 0.0, 0.2597], ["H", 0.1667, 0.1667, 0.2597], ["H", 0.3333, 0.5, 0.2597], ["H", 0.5, 0.8333, 0.2597], ["H", 0.5, 0.3333, 0.2597], ["H", 0.6667, 0.6667, 0.2597], ["H", 0.8333, 0.0, 0.2597], ["H", 0.6667, 0.1667, 0.2597], ["H", 0.8333, 0.5, 0.2597], ["H", 0.0, 0.8333, 0.2597], ["H", 0.0, 0.3333, 0.2597], ["Al", 0.0593, 0.5348, 0.8228], ["Al", 0.3692, 0.058, 0.7605], ["Al", 0.6637, 0.8867, 0.8939], ["O", 0.3289, 0.1796, 0.9644], ["O", 0.6401, 0.4999, 0.8079], ["Al", 0.8146, 0.2663, 0.7177], ["Y", 0.0573, 0.128, 0.917], ["O", 0.651, 0.3173, 0.9647], ["Al", 0.439, 0.1233, 0.8266], ["O", 0.0159, 0.3446, 0.9163], ["O", 0.8808, 0.5862, 0.6901], ["O", 0.9231, 0.8519, 0.8514], ["O", 0.5624, 0.4672, 0.7399], ["N", 0.2959, 0.1416, 0.7358], ["Y", 0.7184, 0.7035, 0.8352], ["O", 0.8302, 0.6977, 0.9619], ["O", 0.3427, 0.692, 0.6423], ["O", 0.6564, 0.8421, 0.6423], ["O", 0.6636, 0.1416, 0.6928], ["O", 0.4799, 0.8409, 0.8057], ["O", 0.7997, 0.1017, 0.8192], ["Al", 0.5184, 0.0626, 0.8862], ["O", 0.1298, 0.1189, 0.8692], ["O", 0.3484, 0.4483, 0.7015], ["O", 0.3511, 0.0559, 0.8905], ["O", 0.8309, 0.1533, 0.6415], ["O", 0.4922, 0.287, 0.692], ["O", 0.8198, 0.2137, 0.7547], ["O", 0.8685, 0.3359, 0.8727], ["Y", 0.5055, 0.6458, 0.674], ["O", 0.7528, 0.3886, 0.7283], ["Al", 0.9831, 0.1822, 0.668], ["Al", 0.5018, 0.8721, 0.7282], ["O", 0.0616, 0.9047, 0.6898], ["Y", 0.5604, 0.6488, 0.764], ["O", 0.6277, 0.7164, 0.9097], ["Al", 0.1454, 0.8582, 0.8061], ["Al", 0.8944, 0.8289, 0.7689], ["O", 0.1958, 0.847, 0.6398], ["Al", 0.8367, 0.2274, 0.9037], ["O", 0.3789, 0.4595, 0.7925], ["Al", 0.6432, 0.1619, 0.9514], ["O", 0.4991, 0.8955, 0.9001], ["O", 0.1282, 0.3021, 0.6424], ["O", 0.1436, 0.5072, 0.8539], ["Al", 0.4633, 0.4228, 0.8217], ["N", 0.3222, 0.3182, 0.9078], ["Al", 0.0764, 0.5068, 0.8884], ["O", 0.3364, 0.1665, 0.6399], ["O", 0.0653, 0.2583, 0.8002], ["O", 0.6629, 0.8306, 0.9645], ["Al", 0.8957, 0.2379, 0.7889], ["O", 0.391, 0.7176, 0.75], ["O", 0.9458, 0.9489, 0.7381], ["Al", 0.1902, 0.995, 0.6598], ["Al", 0.7807, 0.254, 0.8396], ["Al", 0.6138, 0.9585, 0.829], ["N", 0.7264, 0.7101, 0.698], ["Al", 0.7921, 0.8936, 0.7138], ["O", 0.3054, 0.6508, 0.9647], ["Al", 0.1146, 0.0452, 0.7184], ["O", 0.04, 0.9286, 0.7931], ["O", 0.8553, 0.6711, 0.6405], ["N", 0.8746, 0.3814, 0.8093], ["O", 0.016, 0.4996, 0.9637], ["O", 0.4946, 0.5464, 0.8498], ["Al", 0.653, 0.6803, 0.9471], ["Al", 0.3684, 0.3391, 0.9464], ["Al", 0.2036, 0.4162, 0.7825], ["O", 0.1495, 0.8289, 0.9637], ["O", 0.9956, 0.5029, 0.6397], ["Al", 0.847, 0.4981, 0.656], ["O", 0.8282, 0.651, 0.7554], ["Y", 0.4071, 0.5445, 0.8906], ["O", 0.6564, 0.8676, 0.7382], ["O", 0.0317, 0.9104, 0.9137], ["O", 0.489, 0.9983, 0.9635], ["Al", 0.6774, 0.0167, 0.6645], ["O", 0.1848, 0.3393, 0.9628], ["N", 0.5841, 0.1074, 0.8472], ["O", 0.4863, 0.175, 0.7893], ["O", 0.1899, 0.5735, 0.7939], ["O", 0.4938, 0.4795, 0.6416], ["N", 0.6751, 0.3526, 0.6419], ["Y", 0.2998, 0.7956, 0.9304], ["O", 0.4823, 0.842, 0.6888], ["Al", 0.7509, 0.5573, 0.7203], ["O", 0.3385, 0.9898, 0.6812], ["Al", 0.1545, 0.3544, 0.7098], ["O", 0.0047, 0.0026, 0.9643], ["Al", 0.1439, 0.4694, 0.9455], ["O", 0.2436, 0.5715, 0.9135], ["O", 0.6551, 0.1789, 0.9127], ["Al", 0.0034, 0.8466, 0.949], ["Y", 0.1059, 0.8571, 0.8721], ["O", 0.7485, 0.8036, 0.7923], ["O", 0.163, 0.3792, 0.7465], ["O", 0.0596, 0.7001, 0.8268], ["O", 0.1146, 0.1794, 0.6953], ["Al", 0.487, 0.1192, 0.702], ["Al", 0.3167, 0.1986, 0.8781], ["O", 0.4123, 0.2633, 0.8431], ["Al", 0.4055, 0.3333, 0.7208], ["O", 0.0968, 0.6809, 0.8985], ["Al", 0.3614, 0.8569, 0.6602], ["O", 0.262, 0.8748, 0.7769], ["O", 0.476, 0.021, 0.7357], ["Y", 0.9998, 0.0579, 0.8283], ["O", 0.8256, 0.0206, 0.686], ["O", 0.2616, 0.9804, 0.8325], ["O", 0.0355, 0.0004, 0.6408], ["O", 0.8043, 0.1641, 0.963], ["N", 0.5079, 0.5091, 0.9615], ["O", 0.8257, 0.0554, 0.9014], ["Al", 0.5013, 0.3214, 0.6543], ["O", 0.6568, 0.8636, 0.8553], ["Al", 0.8934, 0.7525, 0.6771], ["Al", 0.3292, 0.7507, 0.783], ["Y", 0.7126, 0.3945, 0.7758], ["O", 0.9784, 0.3169, 0.696], ["O", 0.519, 0.9962, 0.6401]]}, "structure_after_r2scan": {"lattice_angstrom": [[9.228, 5.328, 0.0], [-9.228, 5.328, 0.0], [0.0, 0.0, 45.333]], "sites_fractional": [["Si", 0.0023, 0.4988, 0.6041], ["Si", 0.1717, 0.8313, 0.6031], ["Si", 0.0083, 0.9994, 0.6051], ["Si", 0.1596, 0.3261, 0.6072], ["Si", 0.3354, 0.6687, 0.6057], ["Si", 0.3335, 0.1652, 0.6026], ["Si", 0.4994, 0.4964, 0.6048], ["Si", 0.6675, 0.8348, 0.606], ["Si", 0.5075, 0.0012, 0.6034], ["Si", 0.6725, 0.3363, 0.6047], ["Si", 0.8393, 0.6683, 0.6039], ["Si", 0.8368, 0.166, 0.6047], ["C", 0.1697, 0.6652, 0.5906], ["C", 0.3381, 0.0002, 0.5903], ["C", 0.1687, 0.1672, 0.5903], ["C", 0.3316, 0.4978, 0.5933], ["C", 0.5021, 0.8324, 0.5902], ["C", 0.5016, 0.3322, 0.5905], ["C", 0.668, 0.6664, 0.5925], ["C", 0.8377, 0.9984, 0.5919], ["C", 0.6713, 0.168, 0.5908], ["C", 0.8368, 0.5018, 0.5898], ["C", 0.0047, 0.833, 0.5903], ["C", 0.0005, 0.3319, 0.5907], ["Si", 0.1672, 0.6662, 0.549], ["Si", 0.3343, 1.0, 0.5486], ["Si", 0.1666, 0.1671, 0.549], ["Si", 0.3322, 0.4993, 0.55], ["Si", 0.5003, 0.8329, 0.549], ["Si", 0.5002, 0.3332, 0.5489], ["Si", 0.6666, 0.6667, 0.5496], ["Si", 0.8342, 0.9995, 0.5496], ["Si", 0.6678, 0.1671, 0.5491], ["Si", 0.8338, 0.5001, 0.5488], ["Si", 0.0008, 0.8332, 0.5488], ["Si", 0.9999, 0.3328, 0.5492], ["C", 0.1667, 0.5, 0.5352], ["C", 0.3333, 0.8333, 0.5352], ["C", 0.1667, 1.0, 0.5352], ["C", 0.3333, 0.3333, 0.5352], ["C", 0.5, 0.6667, 0.5352], ["C", 0.5, 0.1667, 0.5352], ["C", 0.6667, 0.5, 0.5352], ["C", 0.8333, 0.8333, 0.5352], ["C", 0.6667, 1.0, 0.5352], ["C", 0.8333, 0.3333, 0.5352], ["C", 0.0, 0.6667, 0.5352], ["C", 0.0, 0.1667, 0.5352], ["Si", 0.1667, 0.5, 0.4934], ["Si", 0.3333, 0.8333, 0.4934], ["Si", 0.1667, 1.0, 0.4934], ["Si", 0.3333, 0.3333, 0.4934], ["Si", 0.5, 0.6667, 0.4934], ["Si", 0.5, 0.1667, 0.4934], ["Si", 0.6667, 0.5, 0.4934], ["Si", 0.8333, 0.8333, 0.4934], ["Si", 0.6667, 1.0, 0.4934], ["Si", 0.8333, 0.3333, 0.4934], ["Si", 0.0, 0.6667, 0.4934], ["Si", 0.0, 0.1667, 0.4934], ["C", 0.1667, 0.6667, 0.4795], ["C", 0.3333, 0.0, 0.4795], ["C", 0.1667, 0.1667, 0.4795], ["C", 0.3333, 0.5, 0.4795], ["C", 0.5, 0.8333, 0.4795], ["C", 0.5, 0.3333, 0.4795], ["C", 0.6667, 0.6667, 0.4795], ["C", 0.8333, 0.0, 0.4795], ["C", 0.6667, 0.1667, 0.4795], ["C", 0.8333, 0.5, 0.4795], ["C", 0.0, 0.8333, 0.4795], ["C", 0.0, 0.3333, 0.4795], ["Si", 0.1667, 0.6667, 0.4379], ["Si", 0.3333, 0.0, 0.4379], ["Si", 0.1667, 0.1667, 0.4379], ["Si", 0.3333, 0.5, 0.4379], ["Si", 0.5, 0.8333, 0.4379], ["Si", 0.5, 0.3333, 0.4379], ["Si", 0.6667, 0.6667, 0.4379], ["Si", 0.8333, 0.0, 0.4379], ["Si", 0.6667, 0.1667, 0.4379], ["Si", 0.8333, 0.5, 0.4379], ["Si", 0.0, 0.8333, 0.4379], ["Si", 0.0, 0.3333, 0.4379], ["C", 1.0, 0.5, 0.4241], ["C", 0.1667, 0.8333, 0.4241], ["C", 0.0, 0.0, 0.4241], ["C", 0.1667, 0.3333, 0.4241], ["C", 0.3333, 0.6667, 0.4241], ["C", 0.3333, 0.1667, 0.4241], ["C", 0.5, 0.5, 0.4241], ["C", 0.6667, 0.8333, 0.4241], ["C", 0.5, 1.0, 0.4241], ["C", 0.6667, 0.3333, 0.4241], ["C", 0.8333, 0.6667, 0.4241], ["C", 0.8333, 0.1667, 0.4241], ["Si", 1.0, 0.5, 0.3823], ["Si", 0.1667, 0.8333, 0.3823], ["Si", 0.0, 0.0, 0.3823], ["Si", 0.1667, 0.3333, 0.3823], ["Si", 0.3333, 0.6667, 0.3823], ["Si", 0.3333, 0.1667, 0.3823], ["Si", 0.5, 0.5, 0.3823], ["Si", 0.6667, 0.8333, 0.3823], ["Si", 0.5, 1.0, 0.3823], ["Si", 0.6667, 0.3333, 0.3823], ["Si", 0.8333, 0.6667, 0.3823], ["Si", 0.8333, 0.1667, 0.3823], ["C", 0.1667, 0.6667, 0.3684], ["C", 0.3333, 0.0, 0.3684], ["C", 0.1667, 0.1667, 0.3684], ["C", 0.3333, 0.5, 0.3684], ["C", 0.5, 0.8333, 0.3684], ["C", 0.5, 0.3333, 0.3684], ["C", 0.6667, 0.6667, 0.3684], ["C", 0.8333, 0.0, 0.3684], ["C", 0.6667, 0.1667, 0.3684], ["C", 0.8333, 0.5, 0.3684], ["C", 0.0, 0.8333, 0.3684], ["C", 0.0, 0.3333, 0.3684], ["H", 0.1667, 0.6667, 0.3448], ["H", 0.3333, 0.0, 0.3448], ["H", 0.1667, 0.1667, 0.3448], ["H", 0.3333, 0.5, 0.3448], ["H", 0.5, 0.8333, 0.3448], ["H", 0.5, 0.3333, 0.3448], ["H", 0.6667, 0.6667, 0.3448], ["H", 0.8333, 0.0, 0.3448], ["H", 0.6667, 0.1667, 0.3448], ["H", 0.8333, 0.5, 0.3448], ["H", 0.0, 0.8333, 0.3448], ["H", 0.0, 0.3333, 0.3448], ["Si", 0.9994, 0.5002, 0.9992], ["Si", 0.1626, 0.8318, 0.0007], ["Si", 0.9982, 0.0041, 0.0005], ["Si", 0.1677, 0.333, 0.0006], ["Si", 0.3281, 0.6644, 0.0008], ["Si", 0.3318, 0.1687, 0.9997], ["Si", 0.5004, 0.5025, 0.9992], ["Si", 0.6642, 0.8354, 0.9998], ["Si", 0.4935, 0.9968, 0.0003], ["Si", 0.6611, 0.333, 1.0], ["Si", 0.8285, 0.6689, 0.9997], ["Si", 0.8278, 0.1666, 0.999], ["C", 0.1633, 0.6671, 0.0145], ["C", 0.329, 0.9997, 0.0133], ["C", 0.1652, 0.1671, 0.0141], ["C", 0.3321, 0.5, 0.014], ["C", 0.4962, 0.8323, 0.0136], ["C", 0.4974, 0.3346, 0.0142], ["C", 0.6651, 0.6686, 0.014], ["C", 0.8312, 0.0023, 0.0134], ["C", 0.6619, 0.1653, 0.0141], ["C", 0.8316, 0.5019, 0.0121], ["C", 0.9967, 0.8342, 0.0135], ["C", 0.9982, 0.332, 0.0129], ["Si", 0.166, 0.6667, 0.0557], ["Si", 0.3328, 0.0001, 0.0554], ["Si", 0.1665, 0.167, 0.0557], ["Si", 0.3332, 0.4998, 0.0555], ["Si", 0.4994, 0.8331, 0.0554], ["Si", 0.4994, 0.3335, 0.0554], ["Si", 0.6663, 0.6666, 0.0555], ["Si", 0.8329, 0.0006, 0.0553], ["Si", 0.6656, 0.166, 0.0554], ["Si", 0.8331, 0.5006, 0.0549], ["Si", 0.9991, 0.8331, 0.0555], ["Si", 0.9997, 0.3327, 0.0551], ["C", 0.1667, 0.5, 0.0693], ["C", 0.3333, 0.8333, 0.0693], ["C", 0.1667, 1.0, 0.0693], ["C", 0.3333, 0.3333, 0.0693], ["C", 0.5, 0.6667, 0.0693], ["C", 0.5, 0.1667, 0.0693], ["C", 0.6667, 0.5, 0.0693], ["C", 0.8333, 0.8333, 0.0693], ["C", 0.6667, 1.0, 0.0693], ["C", 0.8333, 0.3333, 0.0693], ["C", 0.0, 0.6667, 0.0693], ["C", 0.0, 0.1667, 0.0693], ["Si", 0.1667, 0.5, 0.1111], ["Si", 0.3333, 0.8333, 0.1111], ["Si", 0.1667, 1.0, 0.1111], ["Si", 0.3333, 0.3333, 0.1111], ["Si", 0.5, 0.6667, 0.1111], ["Si", 0.5, 0.1667, 0.1111], ["Si", 0.6667, 0.5, 0.1111], ["Si", 0.8333, 0.8333, 0.1111], ["Si", 0.6667, 1.0, 0.1111], ["Si", 0.8333, 0.3333, 0.1111], ["Si", 0.0, 0.6667, 0.1111], ["Si", 0.0, 0.1667, 0.1111], ["C", 0.1667, 0.6667, 0.125], ["C", 0.3333, 0.0, 0.125], ["C", 0.1667, 0.1667, 0.125], ["C", 0.3333, 0.5, 0.125], ["C", 0.5, 0.8333, 0.125], ["C", 0.5, 0.3333, 0.125], ["C", 0.6667, 0.6667, 0.125], ["C", 0.8333, 0.0, 0.125], ["C", 0.6667, 0.1667, 0.125], ["C", 0.8333, 0.5, 0.125], ["C", 0.0, 0.8333, 0.125], ["C", 0.0, 0.3333, 0.125], ["Si", 0.1667, 0.6667, 0.1666], ["Si", 0.3333, 0.0, 0.1666], ["Si", 0.1667, 0.1667, 0.1666], ["Si", 0.3333, 0.5, 0.1666], ["Si", 0.5, 0.8333, 0.1666], ["Si", 0.5, 0.3333, 0.1666], ["Si", 0.6667, 0.6667, 0.1666], ["Si", 0.8333, 0.0, 0.1666], ["Si", 0.6667, 0.1667, 0.1666], ["Si", 0.8333, 0.5, 0.1666], ["Si", 0.0, 0.8333, 0.1666], ["Si", 0.0, 0.3333, 0.1666], ["C", 1.0, 0.5, 0.1804], ["C", 0.1667, 0.8333, 0.1804], ["C", 0.0, 0.0, 0.1804], ["C", 0.1667, 0.3333, 0.1804], ["C", 0.3333, 0.6667, 0.1804], ["C", 0.3333, 0.1667, 0.1804], ["C", 0.5, 0.5, 0.1804], ["C", 0.6667, 0.8333, 0.1804], ["C", 0.5, 1.0, 0.1804], ["C", 0.6667, 0.3333, 0.1804], ["C", 0.8333, 0.6667, 0.1804], ["C", 0.8333, 0.1667, 0.1804], ["Si", 1.0, 0.5, 0.2222], ["Si", 0.1667, 0.8333, 0.2222], ["Si", 0.0, 0.0, 0.2222], ["Si", 0.1667, 0.3333, 0.2222], ["Si", 0.3333, 0.6667, 0.2222], ["Si", 0.3333, 0.1667, 0.2222], ["Si", 0.5, 0.5, 0.2222], ["Si", 0.6667, 0.8333, 0.2222], ["Si", 0.5, 1.0, 0.2222], ["Si", 0.6667, 0.3333, 0.2222], ["Si", 0.8333, 0.6667, 0.2222], ["Si", 0.8333, 0.1667, 0.2222], ["C", 0.1667, 0.6667, 0.2361], ["C", 0.3333, 0.0, 0.2361], ["C", 0.1667, 0.1667, 0.2361], ["C", 0.3333, 0.5, 0.2361], ["C", 0.5, 0.8333, 0.2361], ["C", 0.5, 0.3333, 0.2361], ["C", 0.6667, 0.6667, 0.2361], ["C", 0.8333, 0.0, 0.2361], ["C", 0.6667, 0.1667, 0.2361], ["C", 0.8333, 0.5, 0.2361], ["C", 0.0, 0.8333, 0.2361], ["C", 0.0, 0.3333, 0.2361], ["H", 0.1667, 0.6667, 0.2597], ["H", 0.3333, 0.0, 0.2597], ["H", 0.1667, 0.1667, 0.2597], ["H", 0.3333, 0.5, 0.2597], ["H", 0.5, 0.8333, 0.2597], ["H", 0.5, 0.3333, 0.2597], ["H", 0.6667, 0.6667, 0.2597], ["H", 0.8333, 0.0, 0.2597], ["H", 0.6667, 0.1667, 0.2597], ["H", 0.8333, 0.5, 0.2597], ["H", 0.0, 0.8333, 0.2597], ["H", 0.0, 0.3333, 0.2597], ["Al", 0.0684, 0.5326, 0.8239], ["Al", 0.3704, 0.0553, 0.7607], ["Al", 0.6638, 0.8848, 0.8939], ["O", 0.3285, 0.1809, 0.9639], ["O", 0.6437, 0.497, 0.8072], ["Al", 0.8151, 0.2626, 0.7178], ["Y", 0.0584, 0.1259, 0.9173], ["O", 0.6519, 0.3159, 0.9645], ["Al", 0.4419, 0.1222, 0.8265], ["O", 0.0175, 0.3444, 0.9166], ["O", 0.8837, 0.5846, 0.69], ["O", 0.9257, 0.847, 0.8505], ["O", 0.5657, 0.465, 0.7393], ["N", 0.2951, 0.1404, 0.7368], ["Y", 0.7187, 0.7006, 0.8349], ["O", 0.8292, 0.696, 0.9617], ["O", 0.3427, 0.6899, 0.6422], ["O", 0.6559, 0.8405, 0.6422], ["O", 0.6654, 0.1372, 0.6927], ["O", 0.4847, 0.8412, 0.8059], ["O", 0.8038, 0.1012, 0.8194], ["Al", 0.5209, 0.0636, 0.8863], ["O", 0.1307, 0.1139, 0.8694], ["O", 0.3476, 0.4451, 0.7026], ["O", 0.3541, 0.058, 0.8902], ["O", 0.831, 0.1515, 0.6413], ["O", 0.4901, 0.2815, 0.6921], ["O", 0.8191, 0.2127, 0.7552], ["O", 0.8732, 0.3388, 0.873], ["Y", 0.5054, 0.6437, 0.6742], ["O", 0.7533, 0.385, 0.7277], ["Al", 0.984, 0.1802, 0.6679], ["Al", 0.5011, 0.8681, 0.7283], ["O", 0.0632, 0.9027, 0.6898], ["Y", 0.5642, 0.6461, 0.7636], ["O", 0.6245, 0.7128, 0.9089], ["Al", 0.149, 0.8544, 0.8063], ["Al", 0.8977, 0.826, 0.7688], ["O", 0.196, 0.8453, 0.6396], ["Al", 0.8393, 0.2273, 0.904], ["O", 0.3821, 0.4525, 0.7906], ["Al", 0.6448, 0.161, 0.9514], ["O", 0.4996, 0.8952, 0.8997], ["O", 0.1271, 0.2981, 0.6421], ["O", 0.1548, 0.5074, 0.8555], ["Al", 0.466, 0.4193, 0.8205], ["N", 0.322, 0.3213, 0.9069], ["Al", 0.0756, 0.5055, 0.8891], ["O", 0.3367, 0.1647, 0.6399], ["O", 0.07, 0.2548, 0.8], ["O", 0.6628, 0.8287, 0.9642], ["Al", 0.9007, 0.2368, 0.789], ["O", 0.393, 0.7145, 0.7503], ["O", 0.9464, 0.9457, 0.7379], ["Al", 0.1911, 0.9929, 0.6597], ["Al", 0.7861, 0.2544, 0.8398], ["Al", 0.618, 0.959, 0.8292], ["N", 0.7285, 0.707, 0.6977], ["Al", 0.7939, 0.8906, 0.7134], ["O", 0.3059, 0.6513, 0.9648], ["Al", 0.1161, 0.0428, 0.7187], ["O", 0.0428, 0.9231, 0.7929], ["O", 0.8569, 0.6687, 0.6404], ["N", 0.8835, 0.3817, 0.8097], ["O", 0.0163, 0.4987, 0.9637], ["O", 0.4926, 0.5444, 0.848], ["Al", 0.6496, 0.678, 0.9465], ["Al", 0.3684, 0.3408, 0.9457], ["Al", 0.2064, 0.4135, 0.7822], ["O", 0.1488, 0.8276, 0.9637], ["O", 0.9947, 0.4996, 0.6396], ["Al", 0.847, 0.4952, 0.6559], ["O", 0.8321, 0.6487, 0.755], ["Y", 0.3969, 0.5441, 0.8877], ["O", 0.6568, 0.8637, 0.7373], ["O", 0.0306, 0.9075, 0.9138], ["O", 0.4902, 0.9976, 0.9633], ["Al", 0.6791, 0.0136, 0.6639], ["O", 0.1856, 0.3397, 0.9628], ["N", 0.5885, 0.1083, 0.8473], ["O", 0.4899, 0.1724, 0.7892], ["O", 0.199, 0.5712, 0.7952], ["O", 0.4918, 0.4774, 0.6418], ["N", 0.674, 0.352, 0.642], ["Y", 0.3011, 0.7967, 0.9307], ["O", 0.4806, 0.8379, 0.6889], ["Al", 0.7532, 0.5553, 0.7201], ["O", 0.3392, 0.987, 0.6811], ["Al", 0.1529, 0.3509, 0.7105], ["O", 0.0047, 0.001, 0.9641], ["Al", 0.1463, 0.4713, 0.9459], ["O", 0.2431, 0.573, 0.914], ["O", 0.6579, 0.1788, 0.9127], ["Al", 0.0022, 0.8445, 0.9491], ["Y", 0.108, 0.8576, 0.8723], ["O", 0.7514, 0.8009, 0.7919], ["O", 0.1529, 0.3814, 0.7468], ["O", 0.0692, 0.6979, 0.8275], ["O", 0.1148, 0.1772, 0.6957], ["Al", 0.49, 0.1157, 0.7015], ["Al", 0.3186, 0.1997, 0.8779], ["O", 0.4139, 0.2619, 0.8427], ["Al", 0.4067, 0.3294, 0.7212], ["O", 0.0951, 0.6792, 0.8983], ["Al", 0.3616, 0.8543, 0.6601], ["O", 0.2652, 0.871, 0.7769], ["O", 0.4757, 0.018, 0.7353], ["Y", 0.0026, 0.0537, 0.8281], ["O", 0.827, 0.0164, 0.6855], ["O", 0.264, 0.9801, 0.8323], ["O", 0.0366, 0.9978, 0.6407], ["O", 0.8051, 0.163, 0.963], ["N", 0.5081, 0.5082, 0.9614], ["O", 0.8273, 0.0548, 0.901], ["Al", 0.5003, 0.3198, 0.6545], ["O", 0.6595, 0.8624, 0.8553], ["Al", 0.8956, 0.75, 0.6769], ["Al", 0.3338, 0.7485, 0.7835], ["Y", 0.7195, 0.3921, 0.7755], ["O", 0.9777, 0.3129, 0.6958], ["O", 0.519, 0.9938, 0.6401]]}, "definitions": "The barrier for holes is the channel's valence edge less the insulator's, and that for electrons is the insulator's conduction edge less the channel's. By our own rule, the glass's valence edge passes over one filled level for every 20 anions, which in oxides usually puts it 0.2 to 0.7 eV under the highest, and with nitrogen can put it further. Its conduction edge passes over up to as many empty levels that are spread over fewer than ten atoms.", "run_times": ["r²SCAN and HSE06 on the channel's crystal (8 atoms): 8 s on 16 vCPUs (Intel Xeon).", "melt, quench and vibrations of the glass with PET-MAD, 6 runs (119 atoms): 2,649 to 3,465 s each on 4 vCPUs (AMD EPYC).", "r²SCAN relaxation of the glass in the DFT code, 6 runs (119 atoms): 105 to 296 s each on 16 vCPUs (AMD EPYC, Intel Xeon).", "levels of the glass in the DFT code, once with HSE06 and twice with dielectric-dependent PBE0, 6 runs (119 atoms): 175 to 276 s each on 16 vCPUs (AMD EPYC, Intel Xeon).", "melt and quench of the insulator on the channel with PET-MAD, 10 runs (289 atoms): 666 to 1,833 s each on 16 vCPUs (AMD EPYC, Intel Xeon).", "r²SCAN relaxation of the stack in the DFT code, 10 runs (385 atoms): 175 to 347 s each on 16 vCPUs (Intel Xeon)."]}